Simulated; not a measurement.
{"formula": "Tl3PrDy2Te6", "space_group": "C2/m", "property": "relaxed structure and formation energy", "method": {"name": "r²SCAN+rVV10", "program": "our DFT code"}, "notes": ["A learned potential took the relaxation's first steps, and DFT finished it. No distortion of lower symmetry was looked for, except any that an order of spins or orbitals brings, so the crystal may be unstable against one.", "The values with spin–orbit coupling rest on a further run, with no atom moved. All the others leave it out. In our tests on six compounds, our DFT code and VASP differed by 0.01 eV per atom on average in the coupling's effect on the formation energy.", "The hull is built from a list of measured and predicted phases of these elements, in the same method. Most of those were relaxed by a learned potential and then loosely by DFT, which in a few left the potential's cell as it was.", "A label such as Tl1 counts that element's sites, in the structure's order.", "The formation energy is relative to hcp Tl, double hcp Pr, hcp Dy (taken without spin, though weak 5d moments would lower that metal by about 20 meV per atom in r²SCAN with 4f frozen) and trigonal Te.", "Our list of phases has no other structure of this formula, so none was compared.", "Pr and Dy are calculated as trivalent, with their 4f electrons held in the core, so those moments and levels are left out. Their PAW files are pslibrary's, regenerated with an added f projector that was set by agreement with VASP.", "Holding 4f in the core leaves false steps in formation energy from one lanthanide to the next. The energy above the hull mostly cancels these steps. A frozen 4f shell overstates the lanthanides' contraction. In our r²SCAN tests against measured cells, insulators' volumes were typically 2% too large with Pr or Nd and 1 to 2% too small with Dy to Tm, against 0.5% too large with Y, La or Lu.", "Without spin–orbit coupling, a narrow gap in r²SCAN+rVV10 of a compound of Sb, Te, Hg or Tl can be too wide as well as too narrow.", "With spin–orbit coupling a gap in r²SCAN+rVV10 is usually too narrow, so it needn't be nearer the real one than the gap without.", "Its values with spin–orbit coupling are our DFT code's without it, plus the changes that VASP finds in r²SCAN, since our DFT code can't add it with our PAW files that hold 4f electrons in the core."], "structure": {"cell": {"a": 7.717, "b": 13.362, "c": 8.481, "beta": 107.65}, "sites": [["Tl", "2a", 0, 0, 0], ["Tl", "4g", 0, 0.337, 0], ["Pr", "2d", 0, 0.5, 0.5], ["Dy", "4h", 0, 0.1672, 0.5], ["Te", "4i", 0.2286, 0, 0.7163], ["Te", "8j", 0.2449, 0.3284, 0.7195]], "relaxed_in": "r²SCAN+rVV10", "before_relaxation": {"source": "a calculated one from the Alexandria database", "space_group": "C2/m", "cell": {"a": 7.799, "b": 13.504, "c": 8.585, "beta": 107.64}, "sites": [["Tl", "2a", 0, 0, 0], ["Tl", "4g", 0, 0.3362, 0], ["Pr", "2d", 0, 0.5, 0.5], ["Dy", "4h", 0, 0.167, 0.5], ["Te", "4i", 0.2287, 0, 0.7144], ["Te", "8j", 0.2437, 0.3287, 0.7168]]}}, "values": {"formation_energy_eV_per_atom": -1.239, "energy_above_hull_meV_per_atom": 3, "band_gap_eV": 0.72, "gap_is_direct": false, "least_direct_gap_eV": 1.41, "density_g_per_cm3": 7.35, "volume_Å3_per_atom": 34.72, "magnetic_order_without_4f_moments": "none", "formation_energy_with_spin_orbit_eV_per_atom": -1.201, "band_gap_with_spin_orbit_eV": 0.6, "least_direct_gap_with_spin_orbit_eV": 1.2, "dimensions_of_bonding": 3, "is_polar": false, "nearest_neighbours_Å": {"Dy–Te": 3.08, "Pr–Te": 3.18, "Tl–Te": 3.39}, "neighbours": {"Tl1": "6 Te (2 at 3.39 and 4 at 3.46 Å) [TlTe₆ octahedron, angles 80 to 100°]", "Tl2": "6 Te (2 at 3.40, 2 at 3.44 and 2 at 3.46 Å) [TlTe₆ octahedron, angles 80 to 102°]", "Pr": "6 Te (2 at 3.18 and 4 at 3.19 Å) [PrTe₆ octahedron]", "Dy": "6 Te (2 at 3.08 and 4 at 3.09 Å) [DyTe₆ octahedron]", "Te1": "2 Dy at 3.08 Å, 1 Pr at 3.18 Å and 3 Tl (1 at 3.39 and 2 at 3.44 Å)", "Te2": "2 Dy at 3.09 Å, 1 Pr at 3.19 Å and 3 Tl (1 at 3.40 and 2 at 3.46 Å)"}, "lowest_mixture_of_other_formulas": [{"formula": "TlDyTe2", "space_group": "R-3m", "share_of_atoms": 0.667, "formation_energy_eV_per_atom": -1.236, "structure_is_from": "the Materials Project"}, {"formula": "TlPrTe2", "space_group": "R-3m", "share_of_atoms": 0.333, "formation_energy_eV_per_atom": -1.254, "structure_is_from": "the Materials Project"}], "energy_above_that_mixture_meV_per_atom": 3}, "notes_on_the_results": {"notes": ["Through its 6 Te, each Tl shares edges with 6 Tl, 2 Pr and 4 Dy, and corners with 2 Pr and 4 Dy. Through its 6 Te, Pr shares edges with 6 Tl and 6 Dy, and corners with 6 Tl. Through its 6 Te, Dy shares edges with 6 Tl, 3 Pr and 3 Dy, and corners with 6 Tl.", "No moments survive from a start with parallel spins.", "The band gap is indirect, from the zone-boundary point k = (0, 0, 0.5) to the zone-boundary point k = (0.5, 0.5, −0.5). The least direct gap lies at the zone-boundary point k = (0, 0, 0.5). Here k is in the reciprocal axes of the conventional cell.", "In VASP's r²SCAN, the gap with spin–orbit coupling is 0.65 eV, against 0.77 eV without it. Its band edges weren't searched for again with spin–orbit coupling, so its gap with that may be too wide."], "on_the_method": {"known_error": "On compounds with a large volume per atom in our tests, it missed measured formation enthalpies by 0.06 eV per atom and volumes by 1.7% on average. Its competing phases and elements may have used any of our builds. Put on one zero, their energies agreed within 0.13 meV per atom in nine of ten, but about one magnetic run in fifty ended in another state."}}, "run_times": {"relaxation_and_ground_state": ["The learned potential PET-OMat, first guess at the structure, which DFT may not use (12 atoms): 11 s on 4 vCPUs (AMD EPYC).", "Our DFT code, r²SCAN+rVV10 single point (12 atoms, 3×3×3 k-mesh, spin-polarised): 57 s on 4 vCPUs (Intel Xeon).", "Our DFT code, r²SCAN+rVV10 relaxation, 2 runs (12 atoms): 9 s (3×3×3 k-mesh, 6 steps) and 14 s (100 k-points, 2 steps) on 16 vCPUs (Intel Xeon).", "Our DFT code, r²SCAN+rVV10 single point with band energies, 2 runs (12 atoms, 63 k-points): 19 s (bands at 55 k-points) and 29 s (bands at 119 k-points) on 16 vCPUs (Intel Xeon)."]}}